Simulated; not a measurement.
{"formula": "Mg2GeSe4", "space_group": "Pnma", "property": "relaxed structure and ground state", "method": {"name": "SCAN", "program": "VASP 6.6.1", "in_general": "The crystal is relaxed with density functional theory in VASP, a plane-wave PAW code, using SCAN, a meta-GGA functional, with spin. DFT starts from a learned potential's guess (PET-MAD or PET-OMat) where that lies near the starting structure, and from the starting structure too where the guess goes far. A few collinear magnetic orders are tried wherever a moment survives, and the relaxation keeps the starting symmetry unless such an order lowers it. All this is at 0 K, for perfectly ordered crystals, without zero-point energy, spin–orbit coupling, a Hubbard U or long-range dispersion forces. VASP gives the energies, forces and stresses, and our own optimiser moves the atoms and the cell, with the stress corrected for the finite cutoff."}, "structure": {"cell": {"a": 13.469, "b": 7.828, "c": 6.327}, "sites": [["Mg", "4a", 0, 0, 0], ["Mg", "4c", 0.231, 0.25, 0.4972], ["Ge", "4c", 0.4118, 0.25, 0.9116], ["Se", "4c", 0.0715, 0.25, 0.7488], ["Se", "4c", 0.4071, 0.25, 0.2807], ["Se", "8d", 0.1682, 0.5151, 0.245]], "relaxed_in": "SCAN", "starting_structure": "a calculated one from the Materials Project", "before_relaxation": {"space_group": "Pnma", "cell": {"a": 13.5, "b": 7.854, "c": 6.338}, "sites": [["Mg", "4a", 0, 0, 0], ["Mg", "4c", 0.2308, 0.25, 0.4973], ["Ge", "4c", 0.4114, 0.25, 0.9104], ["Se", "4c", 0.0708, 0.25, 0.7481], ["Se", "4c", 0.4071, 0.25, 0.2784], ["Se", "8d", 0.1681, 0.5156, 0.245]]}}, "values": {"volume_Å3_per_atom": 23.82, "density_g_per_cm3": 4.35, "formation_energy_eV_per_atom": -0.958, "band_gap_eV": 1.77, "least_direct_gap_eV": 1.91, "magnetic_order": "none"}, "notes_on_the_results": {"notes": ["Relaxed Mg₂GeSe₄: space group Pnma, 28 atoms in the primitive cell, 23.82 Å³ per atom, 4.35 g/cm³", "Neighbours: Mg1 has 6 Se (2 at 2.70, 2 at 2.71 and 2 at 2.75 Å) [MgSe₆ octahedron, angles 83 to 97°]. Mg2 has 6 Se at 2.67 to 2.77 Å [MgSe₆ octahedron, angles 82 to 98°]. Ge has 4 Se (1 at 2.34 and 3 at 2.38 Å) [GeSe₄ tetrahedron, angles 101 to 117°]. Se1 has 1 Ge at 2.38 Å and 3 Mg (1 at 2.67 and 2 at 2.70 Å). Se2 has 1 Ge at 2.34 Å and 3 Mg (2 at 2.71 and 1 at 2.74 Å). Se3 has 1 Ge at 2.38 Å and 3 Mg (2 at 2.75 and 1 at 2.77 Å). The shortest Mg–Ge distance is 3.47 Å and Mg–Mg 3.91 Å.", "Formation energy: −0.958 eV per atom, from hcp Mg (space group P6_3/mmc), Ge (space group Fd-3m) and trigonal Se (space group P3_121).", "Magnetism: no moments survive from a start with parallel spins.", "Band gap (SCAN): 1.77 eV, indirect, from Γ to a point near k = (0, 0, 0.33). The least direct gap is 1.91 eV, at a point near k = (0, 0, 0.31). Here k is in the reciprocal axes of the conventional cell."]}, "run_times": {"this_calculation": ["The learned potential PET-MAD, first guess at the structure, which DFT may not use (28 atoms): 11 s on 4 vCPUs (Intel Xeon).", "VASP, SCAN single point, 2 runs (28 atoms): 6.7 min (8 k-points, spin-polarised, light settings) and 8.3 min (36 k-points) on 16 vCPUs (AMD EPYC).", "The learned potential PET-OMat, finite-difference Hessian to precondition DFT's relaxation (28 atoms): 13 s on 4 vCPUs (Intel Xeon).", "VASP, SCAN relaxation (28 atoms, 8 k-points, 3 steps): 11 min on 16 vCPUs (Intel Xeon).", "VASP, SCAN single point with band energies (28 atoms, 18 k-points, bands at 67 k-points): 41 min on 16 vCPUs (AMD EPYC).", "Together these used 18 vCPU-hours."]}}